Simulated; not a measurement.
{"formula": "Ca5Bi2Sb2", "space_group": "Cmce", "property": "orbital make-up of the electronic states", "method": {"name": "r²SCAN+rVV10, with Löwdin's projections of the states", "program": "our DFT code", "known_error": "In our tests on 61 crystals, our DFT code and VASP agreed within 0.05 eV on a centre and 1 point on a share nine times in ten, but another choice of orbitals often changes a share by 10 to 60% of itself, and typically moves a centre by 0.1 eV, or by 0.3 for an early metal's d and 0.7 for a metal's p."}, "notes": ["Our DFT code projects the states on free atoms' orbitals, made orthogonal by Löwdin's method, and our own script averages over energy, so counts and shares are approximate.", "A shell's centre is the mean energy of the middle 80% of its filled states, over all its element's atoms, and its marks are the means around their 10% and 90% points. Its count includes its share of the bonds, so a formally empty shell has one too.", "Energies are from the Fermi level, and states are counted down to −17 eV. A shell may have gaps between its marks, so its centre is a mean and needn't be a level. Weight in a distant band can pull a mark far out, and the centre too.", "Densities of states are of both spins, and are converged to about 5%, except beside narrow peaks and in dips. Those at the Fermi level are averaged over about 0.1 eV, so beside a steep edge they take in its tail.", "The rest of the states lies in shells that aren't named, such as most elements' outer s, or in no orbital, as between the atoms. Most metals' empty p shells aren't projected on, so their neighbours' counts and shares take in part of that weight.", "The empty d shell of Ca is projected on for the shares, and not for the counts.", "The d shell of Ca is wide enough to take in part of the neighbours' states, so its weight at the Fermi level can be too high.", "These states are calculated without spin–orbit coupling, which would split Bi 6p and Sb 5p."], "values": {"filled_shells": {"Bi 6s": {"electrons_per_atom": 1.8, "centre_eV": -10.17, "lower_mark_eV": -10.4, "upper_mark_eV": -9.5}, "Bi 6p": {"electrons_per_atom": 4.9, "centre_eV": -1.54, "lower_mark_eV": -2.8, "upper_mark_eV": -0.5}, "Sb 5s": {"electrons_per_atom": 1.8, "centre_eV": -9.55, "lower_mark_eV": -10.8, "upper_mark_eV": -7.3}, "Sb 5p": {"electrons_per_atom": 4.5, "centre_eV": -2.72, "lower_mark_eV": -4.3, "upper_mark_eV": -1.1}}, "states_at_the_fermi_level_per_eV_per_atom": null, "mean_states_per_eV_per_atom_in_ranges_from_the_fermi_level": {"−1.5 to 0 eV": 0.54, "−0.3 to 0 eV": 0.13, "0 to 0.3 eV": 0.44, "0 to 1.5 eV": 0.2}, "shares_at_the_fermi_level_percent": {"Sb 5p": 38, "Ca 3d": 35, "Bi 6p": 11, "Sb 5s": 5, "the rest": 10}, "states_at_the_fermi_level_per_eV_per_atom_of_its_element": null}, "structure": {"cell": {"a": 16.3, "b": 8.271, "c": 8.281}, "sites": [["Ca", "4a", 0, 0, 0], ["Ca", "16g", 0.1436, 0.1679, 0.334], ["Bi", "8d", 0.2003, 0, 0], ["Sb", "8f", 0, 0.1235, 0.6239]], "relaxed_in": "r²SCAN+rVV10", "starting_structure": "a calculated one from the Alexandria database"}, "ground_state": {"method": "r²SCAN+rVV10", "program": "our DFT code", "energy_above_hull_meV_per_atom": 13, "magnetic_order": "none"}, "notes_on_the_results": {"notes": ["No value is given for the states at the Fermi level, since the states vary too steeply with energy there for an average to describe them.", "Within 1.5 eV of the Fermi level the density of states, per eV and atom and averaged over about 0.1 eV, is highest (0.84) at −0.70 eV. It stays above half of that from −2.98 to −0.38 eV, which reaches beyond those 1.5 eV. Within 1.5 eV of the Fermi level it is lowest (0.006) at +1.10 eV."]}, "run_times": {"this_property": ["Our DFT code, r²SCAN+rVV10 single point with density of states, 2 runs (18 atoms, 5×5×5 k-mesh, 648-point k-mesh for the density of states): 70 to 72 s each on 16 vCPUs (AMD EPYC).", "Of these, the runs added for the analysis of the shells (methods run: r²SCAN+rVV10) used 19 vCPU-minutes.", "Of these, the runs added for the analysis of the Fermi level (methods run: r²SCAN+rVV10) used 19 vCPU-minutes.", "A calculation may also rest on runs that weren't added for it."]}}